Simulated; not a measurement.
{"material": "amorphous Ge₃₈La₃₁Nb₃₁ oxide", "family": "optical oxide films and glasses", "design": {"base": "La", "second": "Ge", "second_percent": 38, "third": "Nb", "third_percent": 31, "fourth": null, "fourth_percent": 0}, "nominal_atomic_percent": {"Ge": 12.67, "La": 10.33, "Nb": 10.33, "O": 66.67}, "method": "One cell of this glass, which learned potentials quenched from the melt and DFT then relaxed. One cell's values scatter about the glass's. Springs kept the hot anions from pairing. So fast a quench leaves more disorder than a real glass has, and the composition may really crystallise or unmix. VASP then calculated the cells in r²SCAN+rVV10 at one k-point, without spin. A cell counts as relaxed if no force is over 0.15 eV/Å. A learned potential proposes how the ions follow a strain or a field, and directions in which it slides are pinned. That can leave one cell's modulus a fifth too high. The moduli are Voigt's averages, an upper bound. Neighbours are counted within 1.32 times the cation's usual distance to its three nearest anions, and their means are over the cations. The mean bond length averages each kind of bond's median. The formation energy is from the elements' crystals and molecules, whose runs had their own cutoff and k-meshes, with no correction. The electrons' responses are plain r²SCAN's. The spectrum is of independent electrons on a finer mesh, with the empty bands raised by HSE06's shift. Tauc's line is fitted where α is 30,000 to 200,000 per cm, and no gap is given where it ends well below the cells' lowest transitions. The index is at 633 nm, from ε∞ in a finite field, with that spectrum's dispersion.", "check_against_measurements": {"summary": "Against measurements on dense films and bulk glasses of oxides and oxynitrides, this method's mean error, and its root-mean-square error in a change, were: density 1% low and 5% (45 cases); Young's modulus 18% low and 21% (29 cases); index 1% high and 3% (34 cases); dielectric constant κ 3% low and 37% (76 cases); Tauc gap 13% low and 23% (31 cases, and 1 with no value). Over amorphous materials of all sorts, they were 1% high and 2% for 50 bond lengths, and 1% high and 13% for 53 coordination numbers. No formation energy or thermal conductivity was compared.", "properties": {"density": {"bar": "met", "least_change_taken_as_resolved": "12%"}, "Young's modulus": {"bar": "missed, with an error in a change of 21% (23% among films), against a bar of 11% and 64% for predicting no change", "least_change_taken_as_resolved": "26%"}, "refractive index": {"bar": "missed, with an error in a change of 4.1% among films, against a bar of 3.5% and 19% for predicting no change", "least_change_taken_as_resolved": "7%"}, "dielectric constant κ": {"bar": "missed, with an error in a change of 37% (45% among films), against a bar of 15% and 90% for predicting no change", "least_change_taken_as_resolved": "57%"}, "Tauc gap": {"bar": "missed, with an error in a change of 23%, against a bar of 9% and 39% for predicting no change", "least_change_taken_as_resolved": "26%"}, "mean bond length": {"bar": "missed, with an error in a change of 2.7% among films, against a bar of 2% and 22% for predicting no change", "least_change_taken_as_resolved": "4%"}, "mean coordination number": {"bar": "missed, with an error in a change of 13% (15% among films), against a bar of 10% and 69% for predicting no change", "least_change_taken_as_resolved": "17%"}}}, "known_limit": "In the comparison with measurements, five of nine films with much La or Zr had a calculated κ of 1.6 to 1.8 times the measured one, though two of LaLuO₃ had a third too little. So a rise in κ that comes from adding either may not be real.", "atoms_in_the_cell": {"Ge": 12, "La": 10, "Nb": 10, "O": 64}, "density_g_per_cm3": 4.93, "youngs_modulus_gpa": 65.571, "mean_coordination": 5.531, "mean_bond_length_angstrom": 2.104, "formation_energy_ev_per_atom": -2.744, "static_dielectric_constant": 14.152, "refractive_index": 1.938, "tauc_gap_ev": 4.922, "bulk_modulus_gpa": 55.983, "shear_modulus_gpa": 25.127, "electronic_dielectric_constant": 3.637, "hse06_gap_between_levels_at_gamma_ev": 4.821, "failures": [], "structure_from_the_learned_potential": {"cubic_cell_side_angstrom": 11.287, "positions_angstrom": {"Ge": [[10.811, 10.517, 11.257], [1.819, 8.222, 6.029], [3.648, 10.538, 6.963], [8.304, 4.337, 0.533], [2.708, 8.439, 8.652], [10.95, 6.08, 1.864], [1.585, 8.074, 0.618], [1.311, 1.97, 0.063], [10.572, 0.403, 3.783], [8.318, 8.819, 0.581], [4.457, 1.306, 10.738], [0.105, 8.389, 3.866]], "La": [[9.589, 3.439, 5.767], [4.872, 4.659, 0.568], [7.046, 2.019, 2.399], [4.851, 6.829, 6.636], [10.711, 7.599, 9.242], [1.892, 4.771, 6.537], [10.482, 11.117, 7.469], [4.983, 9.619, 1.605], [7.836, 6.224, 3.433], [5.925, 9.669, 9.119]], "Nb": [[7.8, 5.048, 8.831], [8.428, 7.638, 6.515], [8.017, 10.005, 3.64], [10.716, 3.636, 9.131], [0.896, 3.189, 3.291], [4.52, 3.362, 8.16], [3.26, 6.984, 3.081], [7.068, 0.658, 6.686], [2.176, 0.172, 4.194], [5.828, 3.778, 5.11]], "O": [[7.819, 8.473, 2.27], [9.42, 5.215, 1.674], [7.638, 3.495, 4.465], [6.244, 4.948, 7.866], [5.148, 2.926, 3.711], [10.157, 9.748, 3.793], [8.745, 5.924, 5.755], [5.093, 1.789, 9.159], [7.02, 4.945, 10.595], [10.881, 2.142, 8.073], [7.212, 10.706, 5.216], [6.922, 4.642, 1.791], [9.452, 4.583, 10.332], [1.265, 9.131, 7.543], [5.962, 5.643, 4.779], [10.653, 10.0, 9.609], [11.19, 0.936, 11.286], [2.782, 3.017, 7.871], [4.39, 7.847, 8.836], [2.359, 6.974, 7.435], [1.722, 8.079, 10.064], [10.546, 2.338, 3.385], [0.425, 4.035, 5.028], [6.69, 10.83, 2.604], [2.701, 1.22, 10.647], [0.28, 7.465, 5.393], [9.703, 8.766, 7.233], [6.058, 2.399, 6.646], [4.992, 10.972, 10.994], [4.28, 4.384, 6.345], [0.779, 9.618, 0.815], [2.675, 0.337, 6.082], [10.239, 7.218, 3.014], [8.794, 3.685, 8.048], [6.73, 8.965, 11.179], [6.756, 8.074, 7.225], [11.273, 0.542, 5.37], [3.584, 8.943, 6.178], [5.091, 2.371, 0.691], [0.763, 0.185, 2.851], [1.476, 9.495, 4.642], [3.27, 7.86, 1.073], [1.389, 7.802, 2.649], [1.679, 2.66, 1.591], [3.652, 5.35, 2.448], [7.751, 11.118, 8.17], [0.45, 6.687, 0.407], [2.209, 2.155, 4.173], [9.303, 7.697, 11.047], [4.846, 7.867, 3.242], [3.572, 10.943, 3.214], [8.033, 8.314, 4.764], [9.247, 10.338, 0.786], [3.356, 10.191, 8.673], [8.368, 2.624, 0.718], [0.799, 4.996, 2.596], [0.046, 5.037, 8.13], [2.794, 6.786, 4.932], [8.751, 1.326, 6.242], [8.863, 0.485, 3.396], [4.262, 4.452, 9.6], [5.316, 10.985, 7.07], [8.651, 6.627, 8.407], [0.783, 3.353, 10.403]]}}, "structure_relaxed_by_dft": {"cubic_cell_side_angstrom": 11.238, "positions_angstrom": {"Ge": [[10.737, 10.47, 11.224], [1.783, 8.182, 5.995], [3.636, 10.511, 6.912], [8.258, 4.339, 0.519], [2.71, 8.408, 8.608], [10.909, 6.051, 1.833], [1.593, 8.045, 0.635], [1.294, 1.955, 0.048], [10.511, 0.463, 3.722], [8.267, 8.722, 0.596], [4.432, 1.281, 10.691], [0.083, 8.378, 3.829]], "La": [[9.548, 3.418, 5.742], [4.815, 4.679, 0.547], [6.995, 2.009, 2.365], [4.84, 6.819, 6.569], [10.683, 7.533, 9.236], [1.877, 4.721, 6.543], [10.553, 11.053, 7.429], [4.994, 9.523, 1.632], [7.829, 6.169, 3.437], [5.908, 9.634, 9.083]], "Nb": [[7.75, 5.039, 8.792], [8.431, 7.612, 6.493], [7.98, 9.967, 3.635], [10.649, 3.627, 9.082], [0.909, 3.209, 3.27], [4.517, 3.301, 8.103], [3.226, 6.919, 3.09], [7.068, 0.653, 6.699], [2.163, 0.193, 4.155], [5.799, 3.757, 5.081]], "O": [[7.692, 8.428, 2.273], [9.417, 5.111, 1.703], [7.607, 3.492, 4.411], [6.213, 4.935, 7.804], [5.105, 2.88, 3.704], [10.105, 9.75, 3.727], [8.726, 5.872, 5.766], [5.101, 1.729, 9.111], [6.965, 4.968, 10.537], [10.87, 2.147, 8.008], [7.253, 10.621, 5.247], [6.886, 4.668, 1.769], [9.404, 4.606, 10.29], [1.264, 9.133, 7.507], [5.945, 5.626, 4.75], [10.578, 9.925, 9.584], [11.099, 0.945, 11.221], [2.79, 2.913, 7.805], [4.393, 7.801, 8.783], [2.316, 6.95, 7.424], [1.741, 8.075, 10.037], [10.49, 2.371, 3.351], [0.416, 4.045, 5.01], [6.606, 10.809, 2.656], [2.671, 1.174, 10.582], [0.212, 7.461, 5.374], [9.688, 8.748, 7.224], [6.06, 2.411, 6.624], [4.989, 10.906, 10.99], [4.25, 4.371, 6.307], [0.767, 9.587, 0.834], [2.63, 0.355, 6.053], [10.178, 7.21, 2.958], [8.756, 3.651, 8.04], [6.688, 8.816, 11.102], [6.746, 8.064, 7.165], [11.232, 0.563, 5.309], [3.559, 8.907, 6.138], [5.035, 2.388, 0.671], [0.77, 0.233, 2.799], [1.451, 9.466, 4.611], [3.288, 7.763, 1.083], [1.388, 7.793, 2.626], [1.66, 2.669, 1.565], [3.675, 5.283, 2.501], [7.707, 11.081, 8.198], [0.494, 6.628, 0.379], [2.22, 2.191, 4.151], [9.301, 7.582, 11.095], [4.788, 7.833, 3.31], [3.557, 10.882, 3.182], [8.069, 8.265, 4.733], [9.166, 10.265, 0.801], [3.375, 10.159, 8.633], [8.274, 2.614, 0.647], [0.86, 5.036, 2.614], [0.035, 5.046, 8.104], [2.715, 6.741, 4.934], [8.748, 1.302, 6.234], [8.792, 0.516, 3.353], [4.228, 4.391, 9.54], [5.306, 10.958, 6.986], [8.607, 6.623, 8.391], [0.775, 3.347, 10.345]]}}, "run_times": ["melt and quench on the learned potential PET-MAD-S 1.6 (with VASP's single points, to correct its pressure), 6 runs (96 to 99 atoms): 6,222 to 9,520 s each on 4 vCPUs (AMD EPYC).", "r²SCAN+rVV10 relaxation in VASP, 6 runs (96 to 99 atoms): 1,460 to 3,120 s each on 16 vCPUs (AMD EPYC, Intel Xeon).", "r²SCAN response to a field in VASP, 4 runs (96 to 99 atoms): 3,775 to 6,387 s each on 16 vCPUs (AMD EPYC).", "r²SCAN+rVV10 force constants in VASP, 4 runs (96 to 99 atoms): 1,272 to 2,353 s each on 16 vCPUs (AMD EPYC, Intel Xeon).", "r²SCAN+rVV10 elastic constants in VASP, 6 runs (96 to 99 atoms): 2,250 to 4,615 s each on 16 vCPUs (AMD EPYC, Intel Xeon).", "HSE06 levels in VASP, 4 runs (96 to 99 atoms): 366 to 473 s each on 16 vCPUs (AMD EPYC, Intel Xeon).", "r²SCAN optical spectrum in VASP, 4 runs (96 to 99 atoms): 1,115 to 1,600 s each on 16 vCPUs (AMD EPYC, Intel Xeon).", "r²SCAN response to a field in VASP (again, by damped steps, as the Born charges had missed their sum rule), 2 runs (96 atoms): 2,942 to 8,884 s each on 16 vCPUs (AMD EPYC, Intel Xeon)."]}